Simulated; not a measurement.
{"reaction": "Ag(dmp) → Ag + dmp", "what": "Loss of dmp from (3-dimethylaminopropyl)silver as a radical, in the gas", "ligands": {"dmp": "3-dimethylaminopropyl"}, "about": "Each species is calculated as one uncharged molecule in vacuum, in its lowest form found, whatever its form in a real solid, liquid or vapour. Molecules are chosen to fill series, and some have never been made.", "series": ["Loss of dmp from M(dmp) as a radical, in the gas", "Loss of X from AgX as a radical, in the gas"], "method": {"program": "The DFT code, in Gaussian basis sets, with all electrons and scalar relativity (X2C).", "structures": "Shapes, conformers and spins were searched with the learned potential OrbMol-v2. The lowest few of each spin were then relaxed in PBE0-D3(BJ), which also gave the harmonic vibrations. That used x2c-TZVPPall on C and H, and the energies' basis on other atoms.", "energies": "Single points on those structures, each with a search for lower electronic states, in x2c-TZVPPall (quadruple zeta from K on) with added diffuse functions, and with no counterpoise correction. Open shells are unrestricted, and so is a singlet where that lowers it. Each species has the spin that is lowest in ωB97M-V, which is the main method. ωB97M(2) is a double hybrid. Its second-order term can fail badly for a partly filled d shell, above all in the first row.", "CCSD(T)": "On restricted Hartree–Fock orbitals, in x2c-TZVPPall, plus MP2's change on going to x2c-QZVPPall with added diffuse functions. Hf to Hg instead have cc-pwCVTZ-PP and cc-pwCVQZ-PP, with core potentials. The valence is correlated, with any shells just under it, and the rest is frozen. It isn't extrapolated to a complete basis.", "thermal_terms": "An ideal gas at 1 bar, of rigid rotors with PBE0-D3(BJ)'s unscaled harmonic vibrations. The entropy of modes under about 100 cm⁻¹ is damped by Grimme's formula. Only one conformer counts, so entropies and free energies of floppy molecules are rough. All the methods share these terms, and the spin–orbit shift.", "charges_and_bond_orders": "Intrinsic charges and spin populations come from the DFT code's own form of intrinsic atomic orbitals, and bond orders are Wiberg–Mayer indices in similar orbitals.", "spin_orbit_coupling": "Its shift is that of self-consistent two-component PBE0, in a triple-zeta basis with spin–orbit core potentials on heavy atoms. A light degenerate radical has its first-order lowering instead, and a free F, Cl or Br atom has its hydride's shift plus that lowering (an atom's from the DFT code's built-in PBE atom)."}, "check_against_measurements": "This reaction counts as unchecked, as the check had too few cases like it. On 30 measured transition metals' bond enthalpies (nearly all to F, Cl or methyl, and none of them to Zr or Hf), ωB97M-V is off by a mean of 18 kJ/mol (4.8%), and passes the marks that were set beforehand.", "check_of_the_search": "Of 139 random reactions that were searched again, with 2.5 times the effort and other random starts, 0 of 263 species and 2 of 32 saddles came out over 4 kJ/mol lower. The largest fall in a barrier was 41 kJ/mol (13%). The reaction enthalpies moved by a mean of 0.1 kJ/mol (0.04%). That leaves out 1 whose repeat hadn't ended.", "products_less_reactants": {"enthalpy_at_298_K_kJ_per_mol": {"ωB97M-V": 179.5, "PBE0-D3(BJ)": 164.0, "r²SCAN-D4": 168.8, "ωB97M(2)": 181.6, "CCSD(T)": 187.0}, "agreement": "The 5 values agree on its sign. They span 23 kJ/mol, or 13% of ωB97M-V's.", "its_parts_kJ_per_mol": {"ωB97M-V electronic energy": 185.3, "spin–orbit shift": 0.7, "PBE0-D3(BJ) zero-point energy": -10.0, "heating to 298 K": 3.5}, "PBE0-D3(BJ)_entropy_at_298_K_J_per_mol_K": 141, "ωB97M-V_Gibbs_energy_at_1_bar_kJ_per_mol": {"298 K": 137, "500 K": 108, "700 K": 77}, "D3(BJ)_dispersion's_part_of_PBE0's_value_kJ_per_mol": 12.7}, "the_broken_bond_in_PBE0-D3(BJ)": {"ligand": "dmp", "binds": "by 2 of its 2 possible donor atoms", "distances_Å": {"Ag–C": 2.126, "Ag–N": 2.732}, "sum_of_those_bonds'_orders": 0.91, "ligand's_intrinsic_charge_e": -0.32, "ligand's_Bader_charge_e": -0.22, "electronic_energy_to_part_the_unrelaxed_fragments_kJ_per_mol": 202, "their_relaxation_afterwards_kJ_per_mol": {"the rest": 0, "the ligand": -33}}, "ceilings_on_the_rate": {"method": "A rough ceiling, as no path was searched: the equilibrium constant, times the rate at which the two products would rejoin if every collision of hard spheres 5 Å across did so, and at most kT/h. A barrier to rejoining, a change of spin or the need to line up makes the real rate lower, perhaps by powers of ten. It's the forward rate alone, in the high-pressure limit, so a small molecule at a reactor's pressure can be far slower, and a surface far faster. The rates aren't checked against measurements, and an error of 10 kJ/mol changes one 8-fold at 300 °C. The methods share their entropies, whose error can be tenfold too, and isn't in the spread.", "200 °C": {"log10_of_the_rate_per_s": {"ωB97M-V": -2.6, "PBE0-D3(BJ)": -0.9, "r²SCAN-D4": -1.4, "ωB97M(2)": -2.8, "CCSD(T)": -3.4}, "spread_across_methods_in_powers_of_ten": 2.5, "in_ωB97M-V": {"set_by": "the products' parting", "ΔH_kJ_per_mol": 180, "log10_of_the_prefactor_of_exp(−ΔH/RT)_per_s": 17.3}}, "300 °C": {"log10_of_the_rate_per_s": {"ωB97M-V": 0.9, "PBE0-D3(BJ)": 2.3, "r²SCAN-D4": 1.9, "ωB97M(2)": 0.7, "CCSD(T)": 0.2}, "spread_across_methods_in_powers_of_ten": 2.1, "in_ωB97M-V": {"set_by": "the products' parting", "ΔH_kJ_per_mol": 181, "log10_of_the_prefactor_of_exp(−ΔH/RT)_per_s": 17.4}}, "400 °C": {"log10_of_the_rate_per_s": {"ωB97M-V": 3.3, "PBE0-D3(BJ)": 4.6, "r²SCAN-D4": 4.2, "ωB97M(2)": 3.2, "CCSD(T)": 2.8}, "spread_across_methods_in_powers_of_ten": 1.8, "in_ωB97M-V": {"set_by": "the products' parting", "ΔH_kJ_per_mol": 181, "log10_of_the_prefactor_of_exp(−ΔH/RT)_per_s": 17.4}}}, "species": [{"species": "Ag(dmp)", "name": "(3-dimethylaminopropyl)silver", "formula": "C5H12AgN", "spin": "singlet", "spins_tried": ["singlet", "triplet"], "starts_relaxed": {"by the learned potential": 30, "by DFT, until clearly higher": 2}, "in_PBE0-D3(BJ)": {"bonds_to_the_centre": [{"ligand": "dmp", "count": 1, "binds": "by 2 of its 2 possible donor atoms", "distances_Å": {"Ag–C": 2.126, "Ag–N": 2.732}, "sum_of_those_bonds'_orders": 0.91, "ligand's_intrinsic_charge_e": -0.32}], "angles_degrees": {"C–Ag–N": [80]}, "centre's_charge_e": {"intrinsic": 0.33, "Bader": 0.22}, "dipole_moment_D": 2.39, "highest_filled_level_eV": -5.14, "orbital_gap_eV": 3.71, "zero_point_energy_kJ_per_mol": 436.6, "entropy_at_298_K_J_per_mol_K": 401, "strongest_harmonic_infrared_bands_[cm⁻¹,km/mol]": [[1067, 58], [2942, 74], [2952, 193], [2992, 77], [3077, 87]], "atoms_Å": "Ag 0.000 0.000 0.000; C 0.858 1.260 1.482; C -0.266 1.892 2.280; C -1.416 2.446 1.443; N -2.201 1.440 0.740; C -3.027 2.046 -0.280; C -3.003 0.647 1.644; H 1.450 2.010 0.954; H 1.525 0.668 2.106; H -0.658 1.180 3.012; H 0.111 2.737 2.873; H -2.079 3.056 2.082; H -0.998 3.118 0.687; H -2.401 2.585 -0.992; H -3.762 2.756 0.138; H -3.576 1.273 -0.821; H -2.367 0.118 2.354; H -3.720 1.263 2.214; H -3.567 -0.097 1.080"}}, {"species": "Ag", "name": "silver atom", "formula": "Ag", "spin": "doublet", "⟨S²⟩_in_ωB97M-V": 0.75, "in_PBE0-D3(BJ)": {"centre's_intrinsic_spin_population": 1.0, "dipole_moment_D": 0.0, "highest_filled_level_eV": -5.29, "orbital_gap_eV": 2.48, "zero_point_energy_kJ_per_mol": 0.0, "entropy_at_298_K_J_per_mol_K": 173, "atoms_Å": "Ag 0.000 0.000 0.000"}}, {"species": "dmp", "name": "3-dimethylaminopropyl radical", "formula": "C5H12N", "smiles": "[CH2]CCN(C)C", "spin": "doublet", "⟨S²⟩_in_ωB97M-V": 0.753}], "run_times": ["search over shapes, conformers and spins, with the learned potential OrbMol-v2, 2 runs (18 to 19 atoms): 28 to 43 s each on 4 vCPUs (AMD EPYC, Intel Xeon).", "PBE0-D3(BJ) relaxations and vibrations, in the DFT code, 2 runs (18 to 19 atoms): 72 to 215 s each on 8 vCPUs (AMD EPYC).", "single points in four functionals, with PBE0's charges and bond orders, in the DFT code, 2 runs (18 to 19 atoms): 45 to 338 s each on 8 vCPUs (AMD EPYC).", "PBE0-D3(BJ) relaxations and vibrations, in the DFT code (1 atoms): 11 s on 4 vCPUs (AMD EPYC).", "single points in four functionals, with PBE0's charges and bond orders, in the DFT code (1 atoms): 19 s on 4 vCPUs (AMD EPYC).", "PBE0 single points without and with spin–orbit coupling, in the DFT code (19 atoms): 17 s on 8 vCPUs (AMD EPYC).", "CCSD(T) in a triple-zeta basis, and MP2 in a quadruple-zeta one, in the DFT code, 2 runs (18 to 19 atoms): 506 to 579 s each on 16 vCPUs (AMD EPYC).", "PBE0 single points without and with spin–orbit coupling, in the DFT code, 2 runs (1 to 18 atoms): 4 to 68 s each on 4 vCPUs (AMD EPYC).", "CCSD(T) in a triple-zeta basis, and MP2 in a quadruple-zeta one, in the DFT code (1 atoms): 6 s on 4 vCPUs (AMD EPYC).", "PBE0-D3(BJ) single points of the two unrelaxed fragments, in the DFT code (1 atoms): 9 s on 4 vCPUs (AMD EPYC)."]}